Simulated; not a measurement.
{"formula": "NaTl", "space_group": "Cmcm", "property": "plasma frequency and Fermi velocity", "method": {"name": "r²SCAN", "program": "The DFT code and BoltzTraP2 26.3.1", "known_error": "In our tests on 28 metals, its plasma frequencies missed the measured ones by 13% in the median and were mostly too high, most of all in the magnets Fe and FeSn, at 1.7 and 2.6 times the measured."}, "notes": ["BoltzTraP2 interpolated the bands from 2704 irreducible k-points. The sums over the Fermi surface are at 300 K, without spin–orbit coupling. The plasma frequency is Drude's, unscreened. All electrons are taken to have one mean free path λ, which isn't calculated. Correlations that make electrons heavier are left out."], "structure": {"cell": {"a": 9.733, "b": 7.935, "c": 6.097}, "sites": [["Na", "8g", 0.1877, 0.3267, 0.25], ["Tl", "4a", 0, 0, 0], ["Tl", "4c", 0, 0.65, 0.25]], "relaxed_in": "r²SCAN", "starting_structure": "a calculated one from the Materials Project"}, "values": {"plasma_frequency_eV": 5.04, "rms_fermi_velocity_1e5_m_per_s": 7.66, "resistivity_times_mean_free_path_1e-16_ohm_m2": 16.7, "lowest_plasma_frequency_eV": 2.79, "highest_plasma_frequency_eV": 6.04, "resistivity_times_mean_free_path_along_best_axis_1e-16_ohm_m2": 12.4, "resistivity_times_mean_free_path_along_worst_axis_1e-16_ohm_m2": 39.5}, "ground_state": {"method": "r²SCAN", "program": "dft", "energy_above_hull_meV_per_atom": 48, "magnetic_order": "none"}, "notes_on_the_results": {"notes": ["The plasma frequency is 6.04 eV along b, 5.64 along c and 2.79 along a, with a root mean square of 5.04. On their own k-mesh, these sums have 0.49 states per eV and atom at the Fermi level.", "The resistivity times λ is 12.4 × 10⁻¹⁶ Ω m² along b, 13.6 along c and 39.5 along a, with a harmonic mean of 16.7.", "The remaining notes are on the crystal's structure and ground state.", "The crystal lies 48 meV per atom above another structure of this formula, a measured one (COD 1522845) in space group Fd-3m."]}, "run_times": {"this_property": ["r²SCAN single point with band energies (8 atoms, 192 k-points, bands at 64 k-points): 15 s on 4 vCPUs (AMD EPYC).", "r²SCAN single point with band energies, 8 runs (8 atoms, 192 k-points): from 9 s (bands at 175 k-points) to 45 s (bands at 2,704 k-points) on 16 vCPUs (AMD EPYC), summing to 2.1 min.", "BoltzTraP2, band interpolation and Boltzmann transport, 5 runs (8 atoms, 4 bands): from 5 s (64 irreducible k-points) to 39 s (2,704 irreducible k-points) on 4 vCPUs (Intel Xeon), summing to 69 s.", "Together these used 40 vCPU-minutes."]}}